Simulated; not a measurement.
{"formula": "TlIn(CO3)2", "space_group": "C2/c", "property": "relaxed structure and formation energy", "method": {"name": "r²SCAN", "program": "our DFT code", "known_error": "On oxides and halides in our tests, it missed measured formation enthalpies by 0.07 eV per atom and volumes by 1% on average. Its competing phases and elements may have used any of our builds. Put on one zero, their energies agreed within 0.13 meV per atom in nine of ten, but about one magnetic run in fifty ended in another state."}, "notes": ["A learned potential took the relaxation's first steps, and DFT finished it. No distortion of lower symmetry was looked for, except any that an order of spins or orbitals brings, so the crystal may be unstable against one.", "The values with spin–orbit coupling rest on a further run, with no atom moved. All the others leave it out. In our tests on six compounds, our DFT code and VASP differed by 0.01 eV per atom on average in the coupling's effect on the formation energy.", "The hull is built from a list of measured and predicted phases of these elements, in the same method. Most of those were relaxed by a learned potential and then loosely by DFT, which in a few left the potential's cell as it was.", "Without spin–orbit coupling, which lowers free atoms of Tl, Pb, Bi and Po, the cohesive energy is too high.", "A label such as O1 counts that element's sites, in the structure's order.", "Our list of phases has no other structure of this formula, so none was compared.", "The gap in r²SCAN is typically 20 to 30% too narrow, by our tests."], "values": {"formation_energy_eV_per_atom": -1.494, "energy_above_hull_meV_per_atom": 0, "cohesive_energy_eV_per_atom": 5.17, "band_gap_eV": 4.59, "gap_is_direct": false, "least_direct_gap_eV": 4.6, "density_g_per_cm3": 5.46, "volume_Å3_per_atom": 13.35, "magnetic_order": "none", "formation_energy_with_spin_orbit_eV_per_atom": -1.474, "band_gap_with_spin_orbit_eV": 4.58, "least_direct_gap_with_spin_orbit_eV": 4.58, "dimensions_of_bonding": 3, "is_polar": false, "nearest_neighbours_Å": {"C–O": 1.28, "In–O": 2.13, "Tl–O": 2.74}, "neighbours": {"Tl": "8 O at 2.74 to 3.05 Å [2 more O at 3.48 Å]", "In": "6 O (2 at 2.13, 2 at 2.15 and 2 at 2.19 Å) [InO₆ octahedron, angles 78 to 100°]", "C": "3 O (2 at 1.28 and 1 at 1.29 Å)", "O1": "1 C at 1.28 Å, 1 In at 2.13 Å (C–O–In 133°) and 1 Tl at 2.74 Å", "O2": "1 C at 1.28 Å, 1 In at 2.19 Å (C–O–In 144°) and 2 Tl at 3.00 and 3.05 Å", "O3": "1 C at 1.29 Å, 1 In at 2.15 Å (C–O–In 134°) and 1 Tl at 2.85 Å"}, "shortest_distances_of_other_pairs_Å": {"Tl–C": 3.18, "Tl–Tl": 3.93}, "lowest_mixture_of_other_formulas": [{"formula": "CO2", "space_group": "Pa-3", "share_of_atoms": 0.45, "formation_energy_eV_per_atom": -1.365, "structure_is_from": "the Materials Project"}, {"formula": "Tl2CO3", "space_group": "C2/m", "share_of_atoms": 0.3, "formation_energy_eV_per_atom": -1.226, "structure_is_from": "the Materials Project"}, {"formula": "In2O3", "space_group": "Ia-3", "share_of_atoms": 0.25, "formation_energy_eV_per_atom": -1.851, "structure_is_from": "the Materials Project"}], "energy_above_that_mixture_meV_per_atom": -50}, "structure": {"cell": {"a": 8.635, "b": 9.589, "c": 6.856, "beta": 109.82}, "sites": [["Tl", "4e", 0, 0.1001, 0.25], ["In", "4e", 0, 0.6531, 0.25], ["C", "8f", 0.211, 0.3873, 0.2211], ["O", "8f", 0.0887, 0.332, 0.079], ["O", "8f", 0.1525, 0.1777, 0.6985], ["O", "8f", 0.1998, 0.491, 0.7945]], "relaxed_in": "r²SCAN", "before_relaxation": {"source": "a guess, made by putting other elements into another crystal's structure, and relaxing or resizing it with learned potentials", "space_group": "C2/c", "cell": {"a": 8.771, "b": 9.462, "c": 7.068, "beta": 113.01}, "sites": [["Tl", "4e", 0, 0.1044, 0.25], ["In", "4e", 0, 0.6537, 0.25], ["C", "8f", 0.2103, 0.3935, 0.2178], ["O", "8f", 0.0797, 0.3422, 0.077], ["O", "8f", 0.1503, 0.1708, 0.7157], ["O", "8f", 0.2053, 0.4878, 0.8053]]}}, "notes_on_the_results": {"notes": ["Through its 8 O, Tl shares edges with 2 Tl, 3 In and 2 C, and corners with 2 In and 4 C. Through its 6 O, In shares edges with 3 Tl, and corners with 2 Tl and 6 C. Through its 3 O, C shares an edge with 1 Tl, and corners with 2 Tl and 3 In.", "The formation energy is relative to hcp Tl, tetragonal In, graphite and O₂ molecules.", "No moments survive from a start with parallel spins.", "The band gap is indirect, from a point near k = (0.1, 0.21, −0.19) to a point near k = (0.13, 0, −0.27). At their nearest, the two edges' k-points lie 0.15 Å⁻¹ apart. The least direct gap lies at a point near k = (0.13, 0, −0.27). Here k is in the reciprocal axes of the conventional cell."]}, "run_times": {"relaxation_and_ground_state": ["The learned potential PET-MAD, first guess at the structure, which DFT may not use (20 atoms): 11 s on 4 vCPUs (AMD EPYC).", "Our DFT code, r²SCAN single point, 2 runs (20 atoms): 11 s (3×3×3 k-mesh) and 21 s (45 k-points, spin-polarised) on 4 vCPUs (Intel Xeon).", "Our DFT code, r²SCAN relaxation, 2 runs (20 atoms): 5 s (144 k-points, 2 steps) and 19 s (45 k-points, 9 steps) on 16 vCPUs.", "Our DFT code, r²SCAN single point with band energies, 3 runs (20 atoms, 45 k-points): from 8 s (bands at 26 k-points) to 20 s (bands at 90 k-points) on 16 vCPUs (Intel Xeon), summing to 37 s.", "Our DFT code, r²SCAN+SOC single point with band energies (20 atoms, 3×3×3 k-mesh, bands at 13 k-points): 18 s on 16 vCPUs (Intel Xeon).", "Together these used 24 vCPU-minutes."]}}